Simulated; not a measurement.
{"formula": "Ba3SbN", "space_group": "P6_3/mmc", "property": "infrared spectrum", "method": {"name": "r²SCAN+rVV10, from the harmonic vibrations at Γ and the Born charges, with the response to a field in r²SCAN", "program": "dft", "known_error": "In our tests of r²SCAN on 200 measured infrared and Raman lines of 41 crystals, half of the frequencies were within 1.6% and nine in ten within 7%, soft ones worst, but no intensity was compared with a measurement."}, "notes": ["By symmetry, the optical modes are A1g + E1g + 3E2g, seen in Raman spectra alone; 2A2u + 3E1u, seen in infrared spectra alone; and A2g + 2B1g + B1u + 2B2u + 2E2u, seen in neither.", "The lines are at their harmonic, transverse frequencies. Stability away from Γ wasn't calculated. Intensities are areas, averaged over directions and for a mole of the formula as it's written. A relative one has the largest as 100, and is null where symmetry forbids the line. Brackets give the direction of the field that is absorbed. Only the main shares of the kinetic energy are given. A line with no motion named may still stretch bonds.", "The values leave out spin–orbit coupling.", "The remaining notes are on the crystal's structure and ground state.", "Without spin–orbit coupling, a narrow gap in r²SCAN+rVV10 of a compound of Sb, Te, Hg or Tl can be too wide as well as too narrow."], "caution": "Some of these results are doubtful; see the notes after them.", "structure": {"cell": {"a": 7.529, "c": 6.627}, "sites": [["Ba", "6h", 0.8396, 0.6792, 0.25], ["Sb", "2c", "1/3", "2/3", 0.25], ["N", "2a", 0, 0, 0]], "relaxed_in": "r²SCAN+rVV10", "starting_structure": "a calculated one from the Materials Project"}, "values": {"infrared_active_lines": 5, "strongest_line_cm-1": 336, "its_intensity_km_per_mol": 2382, "total_intensity_km_per_mol": 5000, "highest_polar_longitudinal_frequency_cm-1": 394, "lines": [{"frequency_cm-1": 34, "symmetry": "A2g", "relative_intensity": null, "raman_active": false, "kinetic_energy": "Ba 100%"}, {"frequency_cm-1": 49, "symmetry": "E1g", "relative_intensity": null, "raman_active": true, "kinetic_energy": "Ba 100%"}, {"frequency_cm-1": 52, "symmetry": "B1u", "relative_intensity": null, "raman_active": false, "kinetic_energy": "Ba 100%"}, {"frequency_cm-1": 57, "symmetry": "E2g", "relative_intensity": null, "raman_active": true, "kinetic_energy": "Ba 71%, Sb 29%"}, {"frequency_cm-1": 57, "symmetry": "A2u (∥ c)", "relative_intensity": 11, "raman_active": false, "kinetic_energy": "Sb 77%, Ba 23%"}, {"frequency_cm-1": 67, "symmetry": "B1g", "relative_intensity": null, "raman_active": false, "kinetic_energy": "Sb 100%"}, {"frequency_cm-1": 72, "symmetry": "E1u (⊥ c)", "relative_intensity": 16, "raman_active": false, "kinetic_energy": "Sb 71%, Ba 29%"}, {"frequency_cm-1": 84, "symmetry": "E2u", "relative_intensity": null, "raman_active": false, "kinetic_energy": "Ba 100%"}, {"frequency_cm-1": 86, "symmetry": "E2g", "relative_intensity": null, "raman_active": true, "kinetic_energy": "Sb 71%, Ba 29%"}, {"frequency_cm-1": 99, "symmetry": "E1u (⊥ c)", "relative_intensity": 2, "raman_active": false, "kinetic_energy": "Ba 93%"}, {"frequency_cm-1": 104, "symmetry": "E2g", "relative_intensity": null, "raman_active": true, "kinetic_energy": "Ba 99%"}, {"frequency_cm-1": 128, "symmetry": "B2u", "relative_intensity": null, "raman_active": false, "kinetic_energy": "Ba 100%"}, {"frequency_cm-1": 129, "symmetry": "B1g", "relative_intensity": null, "raman_active": false, "kinetic_energy": "Ba 100%"}, {"frequency_cm-1": 156, "symmetry": "A1g", "relative_intensity": null, "raman_active": true, "kinetic_energy": "Ba 100%"}, {"frequency_cm-1": 199, "symmetry": "A2u (∥ c)", "relative_intensity": 81, "raman_active": false, "kinetic_energy": "N 97%", "motion": "stretches Ba–N"}, {"frequency_cm-1": 220, "symmetry": "E2u", "relative_intensity": null, "raman_active": false, "kinetic_energy": "N 100%", "motion": "stretches Ba–N"}, {"frequency_cm-1": 336, "symmetry": "E1u (⊥ c)", "relative_intensity": 100, "raman_active": false, "kinetic_energy": "N 97%", "motion": "stretches Ba–N"}, {"frequency_cm-1": 453, "symmetry": "B2u", "relative_intensity": null, "raman_active": false, "kinetic_energy": "N 100%", "motion": "stretches Ba–N"}]}, "ground_state": {"method": "r²SCAN+rVV10", "program": "dft", "energy_above_hull_meV_per_atom": 0, "magnetic_order": "none"}, "notes_on_the_results": {"notes": ["The second strongest line, at 199 cm⁻¹, is 81% as strong as the strongest, so a small error could make them change places.", "The Born charges, as means over directions and each element's atoms, are 2.69 for Ba, −3.62 for Sb and −4.46 for N.", "The remaining notes are on the crystal's structure and ground state.", "Learned potentials relaxed some other structures of this formula and put them higher, and DFT didn't calculate them, so one may still be lower."]}, "run_times": {"this_property": ["r²SCAN+rVV10 finite-difference Γ-point phonons with their ground state (10 atoms, 80 k-points): 30 s on 16 vCPUs (AMD EPYC).", "r²SCAN DFPT permittivity and Born charges with their ground state (10 atoms, 80 k-points, 252-point k-mesh for the density and further k-points of its own for the field's response): 31 s on 16 vCPUs (AMD EPYC).", "Together these used 16 vCPU-minutes."]}}